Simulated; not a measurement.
{"property": "core-level binding energies and their shifts (XPS)", "surface": "bare TiN(100)", "species": "SiHCl3 (trichlorosilane), after a reaction on the surface. It is split into Cl2HSi (bonded to the surface's Ti) and Cl (bonded to the surface's Ti). Within the adsorbate 1 Si–Cl bond opened.", "structure_from": "r²SCAN+rVV10 in our DFT code relaxed it, after a search with a learned potential. That search was for the whole adsorbate and met this product on the way, so other products may lie lower, and the barrier to it wasn't calculated. In that functional it lies at -2.50 eV from the clean slab and the free adsorbate.", "series": ["Core levels of the products of the adsorption of the chlorosilanes on bare TiN(100), changing the number of Cl", "Core levels of the products of the adsorption of SiHCl3 on the metals, nitrides and oxides that meet in selective deposition, changing the surface"], "slab": "The slab was cut from the bulk crystal, with 4 atomic layers. The lowest 2 are held at the bulk's places. Here its cell has 52 Ti, 52 N, Si, H and 3 Cl in all, on 1.16 nm², which makes 0.86 of the added species per nm².", "definition": "A binding energy is the energy that takes one electron out of that atom's core shell, with the other electrons relaxed and the nuclei held, as in the main line of an X-ray photoelectron spectrum (XPS). It counts from the Fermi level. For a shift from a gas, the clean face's work function is added. A shift is this line less the other, so that a positive one is a higher binding energy. Its initial-state part is the change in the depth of the shell's Kohn–Sham level without a hole, and its final-state part is the rest, which is negative where the hole is better screened. Satellites, multiplets and vibrations are left out.", "method": "Plane-wave PAW DFT in VASP 6.6.1, in r²SCAN, RPBE and PBEsol, all on that one structure, with a cutoff of 450 eV, real-space projectors, Gaussian smearing of 0.15 eV, a Γ-centred 3×3 mesh, and the Coulomb kernel cut off across the vacuum. The PAW files are Ti_sv, N_GW, Si_GW, H and Cl_GW. Each energy is the difference of two self-consistent total energies, with and without the hole (ΔSCF). The hole is spherical and has no spin, and the rest of the core is frozen. The runs have no spin. The electron goes to the Fermi level. Our own classical correction, for a charge and its mirror image with the calculated dipole, takes out the repulsion of the hole's periodic images. Charges are Bader's, from critic2, and count the hole's own. They're only a rough guide to a shift, since a hole makes its atom's basin swell, and the border between two atoms of one element moves easily. So a species' gain of Bader electrons overstates what the hole draws from the slab, most of all where its atom is bonded to the surface. A bond here is a distance within about 0.4 Å of the sum of two covalent radii. For H that is 0.3 Å, so a line's fragment may be named without an H that bridges to the surface.", "scale": "The calculation gives only differences, so each functional is made to match one measured line of each element, which no shift depends on: Si 2p3/2 at 107.1 eV in SiH4 gas (our estimate from the 107.3 eV that Ozaki et al., 2016 give for Si 2p, which we take for the doublet's centre); Cl 2p3/2 at 207.39 eV in HCl gas (as given by Beach, 1985); Ti 2p3/2 at 453.8 eV from the Fermi level in titanium (as given by the X-Ray Data Booklet); N 1s at 405.52 eV in NH3 gas (as given by Jana and Herbert, 2023).", "known_errors": "Our lab check was on faces of metals, clean and with atoms or small molecules. r²SCAN missed 19 measured shifts of the substrate's own top atoms by 0.07 eV on average, or 20% of their mean size (RPBE by 0.06 eV and PBEsol by 0.06 eV), and by 0.1 at most, and had the right sign in 15 of the 15 of 0.2 eV or more. It missed 34 binding energies by 0.20 eV on average, or 0.05% (RPBE by 0.26 eV and PBEsol by 0.27 eV), and by 0.7 at most. In a change of those from one species or surface to another it missed by 0.29 eV, or 23% of the changes' mean size. That met our own marks. It had no case like this one, with such a species on this sort of substrate, so these values' errors may be larger. The scale of Ti is set in a metallic crystal, and carries over to other materials less well. On such scales r²SCAN's binding energies of gases were off from measurements by -0.1 to +0.1 eV for Sn, -1.2 to -0.3 eV for Ti, -1.1 to -0.3 eV for Cr, +0.3 to +0.4 eV for Fe and +0.2 to +0.9 eV for Co (at most 0.3%), and no other element was tested. A distance between such a line and another element's has that error too, and shifts between like compounds should be surer. On the molecules by which we chose the PAW files, r²SCAN's shifts differed on average from those of all-electron PySCF, whose whole core relaxes, by 0.18 eV for Si (7%; 6 molecules; 0.11 eV in the final-state part alone), 0.09 eV for Cl (3%; 7 molecules; 0.03 eV in the final-state part alone), 0.09 eV for Ti (3%; 3 molecules; 0.10 eV in the final-state part alone) and 0.04 eV for N (1%; 8 molecules; 0.02 eV in the final-state part alone). In tests on Al, Cu or Ru, a line moved by 0.02 eV on average and 0.07 at most with the holes twice as far apart, at the same coverage (6 holes, in PBEsol); by 0.01 eV on average and 0.02 at most with a finer k-mesh (6 holes, in PBEsol); by 0.04 eV on average and 0.14 at most with a cutoff of 600 eV and exact projectors (6 holes, in r²SCAN). At the top of a tall species the holes' distance moved one by 0.11 eV. No thicker slab of a metal was tested. No shift of a surface species from a free molecule was checked against measurements, and such a one also has the error of the face's vacuum level. The lines are for this coverage, and include the field of the species in the other cells. In three PBEsol tests outside metals, a quarter of the coverage moved a line by 0.14 to 0.37 eV, or 14 to 27% of the species' change to the vacuum level. A line also depends on its structure: bonds 0.02 Å shorter moved one molecule's Hf 4f by 0.22 eV.", "substrate": {"about": "Its own lines are of a hole in a supercell of 128 atoms of the bulk crystal, at the slab's calculated lattice. The scales' crystals have lattices of their own, so even a pure metal's line can differ a little from the one that sets its scale.", "binding_energy_eV": {"Ti 2p3/2": {"r²SCAN": 454.73, "RPBE": 454.75, "PBEsol": 454.76}, "N 1s": {"r²SCAN": 397.22, "RPBE": 397.22, "PBEsol": 397.43}}, "clean_face's_work_function_eV": {"r²SCAN": 2.71, "RPBE": 2.63, "PBEsol": 2.91}, "work_function_with_the_species_in_r²SCAN_eV": 4.17}, "lines": [{"line": "Si 2p3/2", "atom": "Si1", "which_is": "Si in Cl2HSi, bonded to H and 2 Cl, and to Ti of the surface", "atoms_like_it_with_itself": 1, "bond_lengths_ang": {"H": [1.49], "Cl": [2.19, 2.22], "surface Ti": [2.62]}, "height_over_the_clean_face's_outermost_heavy_atom_ang": 2.4, "binding_energy_eV": {"r²SCAN": 101.2, "RPBE": 101.11, "PBEsol": 101.14}, "shifts": [{"from": "free SiHCl3's Si bonded to H and 3 Cl", "eV": {"r²SCAN": -5.64, "RPBE": -5.58, "PBEsol": -5.34}, "initial-state_part_in_r²SCAN_eV": -2.98, "final-state_part_in_r²SCAN_eV": -2.66}], "in_r²SCAN": {"bader_charge_without_and_with_the_hole_e": [1.53, 0.95], "species'_gain_of_bader_electrons_with_the_hole": 0.79, "correction_for_the_hole's_images_already_included_eV": -0.02}}, {"line": "Cl 2p3/2", "atom": "Cl2", "which_is": "Cl, bonded to Ti of the surface", "atoms_like_it_with_itself": 1, "bond_lengths_ang": {"surface Ti": [2.35]}, "height_over_the_clean_face's_outermost_heavy_atom_ang": 2.4, "binding_energy_eV": {"r²SCAN": 198.04, "RPBE": 198.0, "PBEsol": 197.99}, "shifts": [{"from": "free SiHCl3's Cl bonded to Si", "eV": {"r²SCAN": -5.86, "RPBE": -5.88, "PBEsol": -5.7}, "initial-state_part_in_r²SCAN_eV": -3.23, "final-state_part_in_r²SCAN_eV": -2.63}], "in_r²SCAN": {"bader_charge_without_and_with_the_hole_e": [-0.69, -0.01], "species'_gain_of_bader_electrons_with_the_hole": 0.42, "correction_for_the_hole's_images_already_included_eV": -0.05}}, {"line": "Cl 2p3/2", "atom": "Cl3", "which_is": "Cl in Cl2HSi, bonded to Si, and to Ti of the surface", "atoms_like_it_with_itself": 2, "bond_lengths_ang": {"Si": [2.22], "surface Ti": [2.68]}, "height_over_the_clean_face's_outermost_heavy_atom_ang": 2.6, "binding_energy_eV": {"r²SCAN": 199.85, "RPBE": 199.75, "PBEsol": 199.72}, "shifts": [{"from": "free SiHCl3's Cl bonded to Si", "eV": {"r²SCAN": -4.04, "RPBE": -4.13, "PBEsol": -3.97}, "initial-state_part_in_r²SCAN_eV": -1.62, "final-state_part_in_r²SCAN_eV": -2.42}], "in_r²SCAN": {"bader_charge_without_and_with_the_hole_e": [-0.76, -0.07], "species'_gain_of_bader_electrons_with_the_hole": 0.46, "range_of_the_like_atoms'_initial-state_shifts_from_this_one_eV": [0.0, 0.08], "correction_for_the_hole's_images_already_included_eV": -0.06}}, {"line": "Ti 2p3/2", "atom": "Ti4", "which_is": "surface Ti bonded to 5 N, and to Cl of the species", "atoms_like_it_with_itself": 3, "bond_lengths_ang": {"N": [2.06, 2.11, 2.11, 2.12, 2.12], "species Cl": [2.68]}, "height_over_the_clean_face's_outermost_heavy_atom_ang": -0.1, "binding_energy_eV": {"r²SCAN": 454.97, "RPBE": 454.95, "PBEsol": 454.95}, "shifts": [{"from": "the substrate's own line", "eV": {"r²SCAN": 0.24, "RPBE": 0.2, "PBEsol": 0.19}, "initial-state_part_in_r²SCAN_eV": 0.36, "final-state_part_in_r²SCAN_eV": -0.12}], "in_r²SCAN": {"bader_charge_without_and_with_the_hole_e": [1.87, 1.49], "range_of_the_like_atoms'_initial-state_shifts_from_this_one_eV": [-0.02, 0.3], "correction_for_the_hole's_images_already_included_eV": 0.0}}, {"line": "Ti 2p3/2", "atom": "Ti5", "which_is": "surface Ti bonded to 5 N, and to Si of the species", "atoms_like_it_with_itself": 1, "bond_lengths_ang": {"N": [2.09, 2.1, 2.12, 2.13, 2.16], "species Si": [2.62]}, "height_over_the_clean_face's_outermost_heavy_atom_ang": -0.1, "binding_energy_eV": {"r²SCAN": 454.76, "RPBE": 454.74, "PBEsol": 454.72}, "shifts": [{"from": "the substrate's own line", "eV": {"r²SCAN": 0.03, "RPBE": -0.02, "PBEsol": -0.04}, "initial-state_part_in_r²SCAN_eV": -0.01, "final-state_part_in_r²SCAN_eV": 0.04}], "in_r²SCAN": {"bader_charge_without_and_with_the_hole_e": [1.8, 1.42], "correction_for_the_hole's_images_already_included_eV": 0.0}}], "agreement_of_the_functionals": {"shifts_whose_sign_they_agree_on": 4, "shifts_whose_sign_they_disagree_on": 0, "other_shifts_within_0.1_eV_of_zero_in_one_or_more": 1, "their_mean_span": "0.15 eV, or 5% of the shifts' mean size"}, "clean_face's_top_atoms'_binding_energies_in_r²SCAN_eV": ["Ti bonded to 5 N, 0.2 Å deep: 454.80", "Ti bonded to 6 N, 2.2 Å deep: 454.55"], "structure": {"about": "In Å, with z along the outward normal. The atoms with lines are numbered, and the rest of the species and the slab's nearest atoms follow.", "cell_ang": [[10.77, 0.0, 0.0], [0.0, 10.77, 0.0], [0.0, 0.0, 21.0]], "atoms": ["Si1 0.00 0.00 0.00", "Cl2 -2.33 -2.63 -0.03", "Cl3 1.02 1.96 0.13", "Ti4 1.82 -1.76 -2.53", "Ti5 -0.71 -0.10 -2.52", "H -0.43 -0.07 1.43", "Cl 1.67 -1.42 0.12", "N 1.80 -1.75 -4.59", "N -0.68 -0.10 -4.61", "N -2.76 -0.50 -2.50", "N 2.22 -3.83 -2.46", "N 3.89 -1.34 -2.48", "N -1.11 1.98 -2.49", "N -0.26 -2.18 -2.52", "N 1.41 0.32 -2.55", "Ti -2.34 -2.59 -2.37", "Ti 0.99 2.39 -2.52", "Ti 3.87 -1.34 -4.61", "Ti -2.73 -0.53 -4.61", "Ti -1.08 1.96 -4.61", "Ti 2.21 -3.81 -4.61", "Ti -0.28 -2.15 -4.60", "Ti 1.37 0.31 -4.61", "Ti 4.29 -3.41 -2.61", "Ti -3.17 1.57 -2.61", "Ti 0.14 -4.24 -2.60", "Ti 3.47 0.73 -2.61", "N -1.92 -4.67 -2.51", "N 6.35 -3.00 -2.51", "N 3.06 2.81 -2.48"]}, "run_times": ["the ground state of a slab in VASP, in PBEsol and then RPBE and then r²SCAN (109 atoms): 1,963 s on 16 vCPUs (Intel Xeon).", "a core hole of a slab in VASP, in PBEsol and then RPBE and then r²SCAN, 5 runs (109 atoms): 2,022 to 3,784 s each on 16 vCPUs (AMD EPYC, Intel Xeon)."]}